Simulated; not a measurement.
{"formula": "WO3", "space_group": "Pbcn", "property": "surface energy and band edges", "of": {"face": "(0 1 0)", "termination": "O, with WO at 1.66 Å beneath it as cut"}, "method": {"name": "r²SCAN on a slab, with HSE06 for the band edges that are marked so", "program": "dft", "known_error": "In our tests on ten faces, ionisation energies were on average 0.4 eV off in HSE06 and 0.8 in r²SCAN, and up to 1.1 and 1.7 too low (MgO), and seven faces' affinities 0.3 and 0.4 eV off on average, and up to 0.9 and 1.2; the surface energy is untested."}, "notes": ["The band edges are the crystal's own, and leave out the face's states in the gap.", "The cut parts a slightly buckled plane of atoms, and a face that ends in the whole plane can have very different values.", "The cut breaks 7.2 W–O (1.76 Å) bonds per nm², for the two new faces together.", "The slab is bare and stoichiometric. A learned potential (PET-OMat) chose its cut and starting positions, from which r²SCAN relaxed it, with its middle held. A reconstruction may have been missed.", "The values leave out spin–orbit coupling.", "The remaining notes are on the crystal's structure and ground state.", "A measured crystal that otherwise matches it is reported with a distortion to a lower symmetry, which the calculated one lacks.", "The gap in r²SCAN is typically 20 to 30% too narrow, by our tests."], "caution": "Some of these results are doubtful; see the notes after them.", "values": {"surface_energy_J_per_m2": 1.47, "ionisation_energy_eV": 8.32, "electron_affinity_eV": 6.3, "ionisation_energy_hse06_eV": 9.13, "electron_affinity_hse06_eV": 6.23, "gap_at_face_eV": 1.41, "filled_surface_states_above_valence_top_eV": 0.38, "empty_surface_states_below_conduction_bottom_eV": 0.22, "tensile_surface_stress_averaged_over_directions_N_per_m": -0.7, "outer_atoms_move_out_from_slab_middle_A": {"O": -0.14}}, "measured": ["Measured on WO3 (P21/c): electron affinity 6.4 eV."], "structure": {"cell": {"a": 7.338, "b": 7.769, "c": 7.58}, "sites": [["W", "8d", 0.2482, 0.2181, 0.0279], ["O", "8d", 0.0004, 0.2206, 0.9655], ["O", "8d", 0.2144, 0.2424, 0.2594], ["O", "8d", 0.2181, 0.4948, 0.0122]], "relaxed_in": "r²SCAN", "starting_structure": "a calculated one from the Materials Project", "slab": {"atoms": 96, "thickness_A": 23.3, "surface_cell": {"a": 7.34, "b": 7.58, "gamma": 90.0}}}, "ground_state": {"method": "r²SCAN", "program": "dft", "energy_above_hull_meV_per_atom": 0, "magnetic_order": "none"}, "notes_on_the_results": {"notes": ["The surface energy isn't converged with thickness: a thinner slab gives 1.98 J/m².", "The gap at the face isn't converged with thickness: a thinner slab's is at most 1.05 eV.", "The surface stress isn't converged with thickness: a thinner slab gives -0.2 N/m."]}, "run_times": {"this_property": ["The learned potential PET-OMat, first guess at the structure, which DFT may not use (32 atoms): 10 s on 4 vCPUs (Intel Xeon).", "The learned potential PET-OMat, screening and relaxations of candidate slabs, 3 runs (at most 128 atoms): from 2.8 min (1 face) to 15 min (12 faces) on 16 vCPUs, summing to 22 min.", "r²SCAN relaxation in a fixed cell, 8 runs (cell with vacuum): from 35 s (64 atoms, 6 k-points, 9 steps) to 1.8 min (96 atoms, 9 k-points, 13 steps) on 16 vCPUs, summing to 8.7 min.", "r²SCAN single point, 12 runs (cell with vacuum): from 16 s (64 atoms, 4 k-points) to 42 s (96 atoms, 6 k-points) on 16 vCPUs, summing to 4.8 min.", "r²SCAN single point, 3 runs (32 atoms): from 13 s (36 k-points) to 17 s (30 k-points) on 4 vCPUs (AMD EPYC), summing to 44 s.", "r²SCAN single point with band energies, 4 runs (96 atoms, cell with vacuum): from 67 s (6 k-points, bands at 14 k-points) to 1.8 min (6 k-points, bands at 17 k-points) on 16 vCPUs (AMD EPYC), summing to 5.8 min.", "r²SCAN single point with band energies (32 atoms, 3×3×3 k-mesh, bands at 1 k-point): 16 s on 4 vCPUs (AMD EPYC).", "HSE06 single point (32 atoms, 3×3×3 k-mesh): 24 s on 16 vCPUs (AMD EPYC).", "HSE06 single point, 4 runs (64 atoms, 4 k-points, cell with vacuum): 13 to 75 min each on 16 vCPUs (AMD EPYC), summing to 2.9 h.", "Together these used 58 vCPU-hours.", "These runs were for 4 cuts of its faces together."]}}